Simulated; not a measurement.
{"formula": "Sr5Cr3F19", "space_group": "P1", "property": "Bader charges", "method": {"name": "r²SCAN+U (U = 1 eV on Cr), with Bader's analysis of the density", "program": "our DFT code", "known_error": "In our tests on over 100 crystals, our DFT code's and VASP's mean charges of an element differed by 0.01 e in the median, and by about 0.3 e at most, in perchlorates, where our DFT code's match a calculation with all the electrons."}, "notes": ["Sites are numbered by element in the order of the structure's list, and are given only where an element's atoms differ by 0.05 e or more.", "A Bader charge is not an oxidation state: in a salt it's usually smaller, and in an alloy it also counts how the atoms share the space.", "Our own script averages the atoms' charges, and gives any maximum of the density on a bond between two like atoms of a non-metal or metalloid to those atoms.", "The remaining notes are on the crystal's structure and ground state.", "In our tests on five chlorides and bromides, the gap in r²SCAN with a U was up to 1.5 eV too narrow. We have tested no fluoride, whose gap may be several eV too narrow.", "r²SCAN+U can choose the wrong magnetic order, or give one to a crystal that really has none."], "caution": "The crystal's structure or ground state is in some doubt; see the notes after the results.", "structure": {"cell": {"a": 8.15, "b": 10.297, "c": 9.958, "alpha": 85.83, "beta": 72.51, "gamma": 73.69}, "sites": [["Sr", "1a", 0, 0, 0], ["Sr", "1a", 0.0021, 0.5266, 0.4982], ["Sr", "1a", 0.2894, 0.5427, 0.1023], ["Sr", "1a", 0.3794, 0.8818, 0.5422], ["Sr", "1a", 0.4417, 0.3623, 0.6908], ["Sr", "1a", 0.4873, 0.1905, 0.2868], ["Sr", "1a", 0.5592, 0.8315, 0.1041], ["Sr", "1a", 0.7665, 0.9701, 0.6812], ["Sr", "1a", 0.8651, 0.4015, 0.9581], ["Sr", "1a", 0.95, 0.18, 0.3572], ["Cr", "1a", 0.0939, 0.6851, 0.8214], ["Cr", "1a", 0.0937, 0.1743, 0.6642], ["Cr", "1a", 0.3443, 0.1482, 0.0002], ["Cr", "1a", 0.5934, 0.6193, 0.7766], ["Cr", "1a", 0.6257, 0.5407, 0.2948], ["Cr", "1a", 0.8424, 0.8238, 0.3436], ["F", "1a", 0.0919, 0.5278, 0.9356], ["F", "1a", 0.1275, 0.7605, -0.023], ["F", "1a", 0.0548, 0.0431, 0.555], ["F", "1a", 0.1027, 0.2085, 0.9922], ["F", "1a", 0.15, 0.5766, 0.6557], ["F", "1a", 0.1309, 0.3207, 0.7451], ["F", "1a", 0.2389, 0.1787, 0.1974], ["F", "1a", 0.2162, 0.0315, 0.7579], ["F", "1a", 0.2478, 0.4048, 0.3117], ["F", "1a", 0.3102, 0.9704, 0.02], ["F", "1a", 0.3575, 0.6174, 0.7693], ["F", "1a", 0.3662, 0.3264, 0.9823], ["F", "1a", 0.3182, 0.1634, 0.5276], ["F", "1a", 0.4133, 0.6662, 0.2715], ["F", "1a", 0.4141, 0.9657, 0.3134], ["F", "1a", 0.4971, 0.6742, 0.9698], ["F", "1a", 0.4731, 0.1267, 0.8041], ["F", "1a", 0.572, 0.0757, 0.0374], ["F", "1a", 0.5652, 0.8031, 0.7124], ["F", "1a", 0.6775, 0.5456, 0.5946], ["F", "1a", 0.4984, 0.4531, 0.449], ["F", "1a", 0.6081, 0.4399, 0.8471], ["F", "1a", 0.5924, 0.4194, 0.1722], ["F", "1a", 0.6556, 0.9667, 0.4528], ["F", "1a", 0.6621, 0.7102, 0.3782], ["F", "1a", 0.6915, 0.1875, 0.556], ["F", "1a", 0.7562, 0.6032, 0.1222], ["F", "1a", 0.7931, 0.8843, 0.1724], ["F", "1a", 0.8301, 0.5828, 0.7792], ["F", "1a", 0.8443, 0.805, 0.8837], ["F", "1a", 0.8034, 0.1663, 0.1823], ["F", "1a", 0.8467, 0.4245, 0.3109], ["F", "1a", 0.8964, 0.7743, 0.5175], ["F", "1a", 0.8835, 0.1678, 0.8172], ["F", "1a", 0.9728, 0.3032, 0.555], ["F", "1a", 0.9994, 0.9347, 0.2999], ["F", "1a", 1.0207, 0.6625, 0.2708], ["F", "1a", 1.1125, 0.8313, 0.7]], "relaxed_in": "r²SCAN+U (U = 1 eV on Cr)", "starting_structure": "a calculated one from the Materials Project"}, "values": {"mean_charges_e": {"Sr": 1.75, "Cr": 2.05, "F": -0.78}, "charges_of_unlike_sites_e": {"F1": -0.78, "F2": -0.77, "F3": -0.79, "F4": -0.78, "F5": -0.77, "F6": -0.77, "F7": -0.78, "F8": -0.76, "F9": -0.85, "F10": -0.78, "F11": -0.76, "F12": -0.77, "F13": -0.78, "F14": -0.78, "F15": -0.84, "F16": -0.78, "F17": -0.78, "F18": -0.79, "F19": -0.79, "F20": -0.76, "F21": -0.77, "F22": -0.77, "F23": -0.78, "F24": -0.78, "F25": -0.79, "F26": -0.85, "F27": -0.77, "F28": -0.77, "F29": -0.76, "F30": -0.8, "F31": -0.85, "F32": -0.78, "F33": -0.77, "F34": -0.79, "F35": -0.78, "F36": -0.76, "F37": -0.77, "F38": -0.77}, "mean_basin_volumes_Å3": {"Sr": 17.0, "Cr": 7.6, "F": 14.4}}, "ground_state": {"method": "r²SCAN+U", "program": "our DFT code", "energy_above_hull_meV_per_atom": 41, "magnetic_order": "ferrimagnetic", "kind_of_order_is_decided_in_this_method": false}, "notes_on_the_results": {"notes": ["The remaining notes are on the crystal's structure and ground state.", "The crystal's relaxation moved far from the starting structure.", "Started from a learned potential's guess instead, DFT relaxes the crystal into another form, with space group P1 and 13.85 Å³ per atom, which is 12 meV per atom lower.", "Another structure of this formula, one from the Materials Project in space group P1 too but with its atoms arranged differently, lies 37 meV per atom below the crystal.", "The magnetic order is undecided, since the lowest states are too close to rank with confidence. Its opposed Cr moments are equal, as in an antiferromagnet, and it counts as ferrimagnetic only because no symmetry relates their sites."]}, "run_times": {"this_property": ["Our DFT code, r²SCAN+U single point with Bader charges (54 atoms, 72 k-points, spin-polarised): 4.9 min on 16 vCPUs (AMD EPYC)."]}}